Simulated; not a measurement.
{"formula": "Y6C2NS3", "space_group": "C2/m", "property": "optical response and colour of a metal", "method": {"name": "r²SCAN", "program": "dft", "known_error": "In our tests on 21 metals, its reflectance near 633 nm missed the measured one by 4 percentage points in the median, but by 19 to 28 in copper, TiN and AuAl₂, and in an earlier test by 38 in VN."}, "notes": ["The spectrum is that of independent particles, without local fields or spin–orbit coupling. The free electrons' damping isn't calculated, but taken as 0.1 eV. The transitions between bands are smeared by 0.1 eV, and their lifetimes, which would smooth peaks and dips, are left out.", "A reflectance is a flat surface's at normal incidence, and the colour is that of its mirror reflection in daylight. They and ε are means over polarisations. The film is free-standing and has that mean ε, and the sunlight is AM1.5G. The sphere is far smaller than the wavelength, and a value for a range is a mean over photon energy. The dip is the lowest clear local minimum from 390 to 750 nm, and its place is only rough.", "The lowest plasmon is taken as the first energy at which ε₁ rises through zero with an ε₂ under 2, or under 5 if that zero is sharp. The strongest peak of energy loss can lie far higher."], "values": {"unscreened_plasma_energy_of_free_electrons_eV": 3.45, "least_unscreened_plasma_energy_over_polarisations_eV": 3.21, "polarisation_of_plasmon_and_onset": "in the direction in which the crystal conducts best", "lowest_plasmon_eV": 1.17, "interband_onset_eV": 1.43, "width_of_clear_window_above_plasmon_eV": 0.26, "reflectance_percent": {"450 nm": 25, "550 nm": 27, "633 nm": 27, "650 nm": 27}, "permittivity_at_633_nm": {"ε1": 7.3, "ε2": 4.9}, "dip_in_reflectance": {"wavelength_nm": 390, "reflectance_percent": 20}, "interband_ε2": {"0.5 eV": 1.0, "0.75 eV": 0.27, "1 eV": 0.13, "1.25 eV": 0.14, "1.5 eV": 0.71, "2 eV": 5.0, "3 eV": 4.3, "5 eV": 6.1}, "colour_CIELAB": {"L*": 59, "a*": -1, "b*": 2, "C*": 3}, "sunlight_absorbed_by_an_opaque_piece_percent": 67, "daylight_through_a_10_nm_film_percent": 56, "width_of_hyperbolic_range_eV": 0.0, "absorption_of_a_small_sphere_in_water_um2_per_um3": {"400 to 700 nm": 12, "700 to 1350 nm": 13}, "mean_interband_ε2_from_800_to_2500_nm": 0.32}, "structure": {"cell": {"a": 16.493, "b": 3.69, "c": 7.602, "beta": 105.81}, "sites": [["Y", "4i", 0.1583, 0, 0.1044], ["Y", "4i", 0.1746, 0, 0.5623], ["Y", "4i", 0.4906, 0, 0.7711], ["C", "4i", 0.3359, 0, 0.6712], ["N", "2a", 0, 0, 0], ["S", "2c", 0, 0, 0.5], ["S", "4i", 0.3341, 0, 0.1663]], "relaxed_in": "r²SCAN", "starting_structure": "a calculated one from the Alexandria database"}, "ground_state": {"method": "r²SCAN", "program": "dft", "energy_above_hull_meV_per_atom": 5, "magnetic_order": "none"}, "notes_on_the_results": {"notes": ["The free electrons' plasma energy is 3.45 eV (3.6 along b, 3.5 at 44° from c and 3.2 at 28° from a). The plasmon is given for light polarised in the direction in which the crystal conducts best. With the transitions between bands, the lowest plasmon lies at 1.17 eV, where that polarisation's ε₁ rises through zero and ε₂, with the free electrons' part, is 0.94.", "Up to 8 eV, the mean ε₂ of the transitions between bands has local peaks of 5.6 at 2.6 eV, 6.6 at 4.4 eV and 8.1 at 7.2 eV. For light polarised in the direction in which the crystal conducts best, the ε₂ of the transitions between bands first reaches 1 at 1.43 eV. It stays under 1 from the plasmon up to 1.43 eV, which is a clear window of 0.26 eV.", "Between 0.5 and 5 eV, a small sphere of it in water absorbs with its most prominent peak at 1.02 eV, where its cross-section for each volume is 62 μm² per μm³ and ε is −3.4 + 1.3i for the polarisation that absorbs most. The sphere's plasmon needs ε₁ near −3.5 and a small ε₂.", "From 7.32 eV to 7.84 eV, ε₁ is negative for one polarisation and positive for another, and that is the widest of several such stretches. But to count as hyperbolic it has to be larger in size than ε₂ in both, and no such range is 0.05 eV wide. Within that stretch it comes nearest at 7.73 eV, where ε is −0.40 + 6.9i along b and 0.46 + 8.1i at 37° from a."]}, "run_times": {"this_property": ["r²SCAN single point with independent-particle optics (12 atoms, 288 k-points, 145 bands, k·p interpolation between the k-points): 51 s on 16 vCPUs (AMD EPYC)."]}}